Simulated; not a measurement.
{"film": "RuSi", "face": "CsCl-type RuSi(110)", "precursor": "RuF5", "co_reactants": ["SiH3Cl"], "about": "A calculated cycle of thermal atomic layer deposition (ALD), in growth on one face of the film itself, so it says nothing of nucleation on another material. Its values are calculated, and use a measurement only where they say so. The precursor and the process may never have been tried, and volatility wasn't calculated. * marks an adsorbed species, (g) a gas and (s) a solid. Formulas show which atoms are joined, and no multiple bonds.", "caveat": "In rev-vdW-DF2's tests of this slab with Cl, CO and an adatom, a finer k-mesh than the energies' moved an energy of adsorption by up to 0.03 eV (1.5%), a wider cell (where the site was the same) by 0.02 eV (1.1%), and more held layers by 0.04 eV (2.2%), where the percentages are of those energies' mean size. The film is taken to be this form of the crystal, though it may grow in another, or be amorphous.", "series": ["Thermal ALD on CsCl-type RuSi(110) with SiH3Cl, in which the metal's precursor changes", "Thermal ALD on CsCl-type RuSi(110) from RuF5, in which the co-reactant changes", "Thermal ALD from RuF5 and SiH3Cl, in which the film or its face changes"], "conditions": "RuF5 at 10 Pa for 2 s, then SiH3Cl at 100 Pa for 10 s, each followed by 5 s in vacuum. Single RuF5 units are in equilibrium with larger molecules, which are taken to land as such units with no barrier. ", "method": {"slab": "The slab was cut from the crystal at rev-vdW-DF2's lattice (a = 2.931 Å), and is 6.3 Å thick, with its lowest 50% of atoms held and Ru and Si outermost. In rev-vdW-DF2 it had the lowest surface energy of 8 endings of 5 low-index faces that aren't polar, each in its smallest cell, at chemical potentials midway between those of the film's equilibria with its two neighbouring solids.", "dft": "Plane-wave PAW DFT in our DFT code. Each adsorbed fragment and each step was calculated alone on a slab about 11 to 14 Å wide. Learned potentials proposed poses and paths, and rev-vdW-DF2 gave the structures and the adsorbates' harmonic vibrations. r²SCAN+rVV10, optB88-vdW and RPBE are single points on those. optB88-vdW is close kin to rev-vdW-DF2, so their agreement shows little. RPBE has no dispersion, and can leave a molecule unbound on those structures, which acts as a false barrier to its landing, so its kinetics means little for bulky precursors.", "network": "The steps were listed by rule: the loss of each ligand, the scissions of small fragments, chosen transfers of H and of ligands, and the ways to volatile products. A step outside that list may be faster. A metal complex or silane that any of our cycles doses is taken only in the pose in which it lands, even where a step makes it on the face. Some have a form that is lower by 0.2 to about 2 eV, so such a step can be far too slow.", "rates": "Harmonic transition-state theory, on the adsorbates' own modes less a saddle's lowest, with those under 50 cm⁻¹ raised to that, and ideal gases with their full entropy. There's no tunnelling, and equivalent paths count once. Diffusion and a molecule's landing in its adsorbed state are assumed to have no barrier. An atom joins or leaves a solid, with no barrier, as a bare adatom. On a flat face a lone one usually lies well above the solid, so the last ligand may leave more easily at a real step or island. A metal atom can also do so with one of the face's O, as at a kink, and in a further run with one halogen. Either can give etching, which may or may not be real. Where DFT's layers of a compound film's own elements, or of Al or Zn, gather into islands, atoms also pass straight between those and the solids, which can speed etching as well as growth, though a step's values are a lone adatom's. Other atoms first have to leave theirs.", "simulation": "Our own mean-field rate equations, with 15 sites a nm² and nothing fitted to measurements, ran from the clean face for up to 100 cycles. Residues can go on building up for thousands, so even a growth that isn't marked as still changing may later fall, or stop. By-products never return, one with a metal, Si or B but no C or H leaves no faster than its vapour pressure in that functional allows (where it isn't also a reactant, and the calculated solids and 100 Pa of O2 can make it up; RPBE's is often many powers of ten above the others', and can give false etching), and the face keeps its structure. In a cycle, residues stay on top and block the face, and a solid that their chemical potentials favour is only noted. The precursor was also run by itself, on the steps that all its cycles on this face share, and once more with its metal's carbides, nitrides, oxides and phosphides free to grow and one atomic layer of the film within reach. Any carbon of its own can also become graphite, with no barrier, in a third such run, and in no other. In those three its own O, and its N except on a nitride, are crowded as its other fragments are. No other solid has a surface of its own, so the model can miss the growth of an oxide that ends a real window. The cycles ended sooner only where they repeated exactly, or were very slow to integrate. Any others are marked as still changing if their deposit varied by over 5% plus 0.005 atoms a nm² in the last 30, unless they swing. A swing's mean can depend on the time steps. The metal and each calculated compound of the film's two elements can grow, with no barrier to nucleation or to mixing, though a bare metal atom reaches a compound only through its pure solid, and one atomic layer of the earlier film can react in each cycle, or in the whole of a reactant's run by itself. Many windows rest on that depth. Si or B that nothing takes up stays adsorbed, so its dose limits itself by assumption. Bare foreign adatoms that are under 1e-20 a site name no solid, unless the face also holds islands of them, or bare carbon chains. A gas whose solids weren't calculated is assumed to have another halide's vapour pressure: RuCl3 takes RuI3's, RuF3 takes RhF3's and RuF4 takes RhF4's. In rev-vdW-DF2 at 300 °C, 37 pairs of one metal's like chlorides, bromides and iodides, of which at least one was under 100 Pa, differed by a mean 0.8 powers of ten (6% of the free energy of vaporisation), and Mo's and Rh's fluorides by up to 4.", "crowding": "A fragment's binding weakens as in DFT's layers of it, or of one with the same two or more atoms other than H, and steeply beyond the densest, which a small cell can make too sharp for a large ligand. Any other, and NH3, is raised by the layer's spreading pressure times its van der Waals footprint, and if it's volatile by at most its binding. Any attraction in DFT's layers is left out, unless single atoms gather into islands. A gas with a calculated vapour pressure counts as volatile above 1e-4 Pa, a sharp switch that can itself start or stop the growth. Only this cycle's own layers lend their curves, so another cycle on this face may crowd the same fragment differently. A molecule that may lie on top of the layer takes almost no room, so one that evaporates slowly can pile up past a layer. A metal complex's saddle is raised as its reactants are, and any other by the mean of its two sides. There are no hydrogen bonds between unlike species, so NH3 and H2O are hindered too much. In 5678 of our rev-vdW-DF2 calculations of a fragment or a saddle in a layer of another, made after this rule was chosen, the mean rise was 0.52 eV, and 0.80 eV by this rule, whose mean error was 0.50 eV (77% of the rises' mean size). 40% of those layers were of O, CO, Cl or F, and 75% on pure metals. A full layer can jam, since a step's products need their whole size in it, which can give a false lack of growth. Growth can be very sensitive to those sizes: making one residue 7% smaller cut one cycle's a hundredfold, and giving fragments that differ only in H their own sizes, in place of one, moved some onsets by over 200 K, in several functionals alike. The model also assumes that H crowds only H, that bare metal atoms crowd only each other, that a co-reactant's own O, N, halogen, Si, B, Al or Zn species crowd only each other (but for O beside a halide or oxide precursor), and that all the rest crowd each other. In DFT's layers those groups do crowd each other. The assumption stands in for a real layer's defects and for reactions on top of it, so the groups' amounts can add up to more than a real face holds. One further run has a single group."}, "checks_against_measurements": ["This model missed our pass mark against published processes (70% of each outcome right, and temperatures within 50 K, better than guessing their median and 75% in order). So did an earlier version, whose cases guided its changes. It ran at its own doses, on flat faces, and is fitted to no case, but wasn't built blind to any. Growth counted, self-limited or not, at any temperature that the paper tried, unless one foreign solid stayed favoured. The figures are rev-vdW-DF2's. Its new cases are too few for a pass. Of 6 processes that grew the metal, it grew it in 3, but all of those are just old cases with one more dose. In 6 that grew an oxide or a nitride, it grew no metal, but nothing else either. For 7 precursors, its temperatures of decomposition were a mean 219 K from the published ones (42% of the absolute temperature; +162 K with its sign), or 120 K (23%; +40 K) if their carbon can become graphite, against 85 K for guessing their median. Many of the published ones are only upper bounds, and one is disputed. On the old cases, which are no test of the changes, it grew the metal in 19 of the 24 that did (RPBE in 4, and rev-vdW-DF2 in 2 if every adsorbate crowds every other), and wrongly in 3 of the 11 that didn't. It was off by 78 K (16%; +58 K) in 18 lowest reported temperatures of growth, against 47 K for guessing, and by 267 K (50%; +255 K) in 8 of decomposition, or 126 K (24%; +37 K) with graphite, against 86 K. Temperatures outside 50 to 650 °C count as those ends, and without graphite 9 of the 15 precursors didn't decompose below 650 °C. Most of the processes that grew the metal burn the ligands of Ru, Rh or Ir, and none confirms the model's growth from a chloride, or of a silicide or an aluminide.", "Against the tabulated enthalpies of 26 whole reactions of 12 precursors (halides, carbonyls and RuO₄), for each molecule of precursor, the mean absolute error was 1.57 eV (47% of the mean size) in rev-vdW-DF2, 1.59 (47%) in r²SCAN+rVV10, 1.94 (57%) in optB88-vdW and 1.76 (52%) in RPBE. Every one was too far uphill in every method, so the methods' spread doesn't show this error. VASP repeated three of them in all but RPBE, and was a further 0.05 to 0.36 eV uphill (2% to 13% of the error). In rev-vdW-DF2, 93 differences between them of over 0.3 eV (5.1 on average) were 15% off, and 95% had the right sign. So rev-vdW-DF2 missed our pass mark (0.5 eV and 15%). For 3 that burn two precursors' ligands, the mean absolute error was 5.53 eV (8.9% of the mean size) in rev-vdW-DF2, 4.46 (7.1%) in r²SCAN+rVV10, 5.67 (9.1%) in optB88-vdW and 4.88 (7.8%) in RPBE. So rev-vdW-DF2 missed our pass mark (the same).", "Against 15 barriers of small molecules on Ru, Rh, Ir and NiAl, derived from measurements (three are those of functionals that match molecular beams, one of them RPBE), the mean absolute error was 0.41 eV (46% of the mean size) in rev-vdW-DF2, 0.50 (55%) in r²SCAN+rVV10, 0.35 (39%) in optB88-vdW and 0.16 (18%) in RPBE. On average rev-vdW-DF2 put the 7 from the gas 0.56 eV (77%) too low, the 5 splittings on the surface 0.29 eV (31%) too low and the 3 recombinations 0.28 eV (22%) too high. In rev-vdW-DF2, 29 differences between them of over 0.2 eV (0.87 on average) were 58% off, and 86% had the right sign. So rev-vdW-DF2 missed our pass mark (0.2 eV and 25%, with differences under 50% off and 85% right in sign). RPBE met it. Trends between faces are barely tested. No measured case had a halogen, a precursor or a large ligand, or was on Mo or a silicide.", "Against 9 binding energies of H, O and small molecules on Ru, Rh and Ir, derived from measurements, the mean absolute error was 0.33 eV (29% of the mean size) in rev-vdW-DF2, 0.49 (43%) in r²SCAN+rVV10, 0.33 (29%) in optB88-vdW and 0.29 (25%) in RPBE. In rev-vdW-DF2, all of them were too strong. RPBE's error is mostly that of NH₃ and two alkanes, which it binds too weakly or not at all. In rev-vdW-DF2, 7 differences between them of over 0.2 eV (0.61 on average) were 25% off, and 100% had the right sign. So rev-vdW-DF2 missed our pass mark (0.2 eV and 25%, with differences under 50% off and 85% right in sign). Trends between faces are barely tested. No measured case had a halogen, a precursor or a large ligand, or was on Mo or a compound."], "this_network": {"fragments": 48, "steps": {"with a saddle": 61, "with no saddle on their lowest proposed path": 1, "with an estimated top": 3, "dropped, since a fragment of theirs falls apart by itself": 2, "left out for want of a value": 1}, "layers": 9, "left_out": ["RuF5* + H* → RuF4* + HF*"]}, "how_steps_are_given": "All are for the bare face, and count from reactants that lie apart, so crowding changes them. A rate is the constant times each reactant's coverage, and a landing's is for one site at its dose's pressure. The lists of fastest steps rank only scissions, chosen transfers and desorption, and not additions or most other reverse steps, which may be faster.", "cycle": {"simulation": "rev-vdW-DF2's at 325 °C", "outcome": "self-limited growth; a dose converts or removes nearly all of the main solid within reach, so the amounts may depend on that assumed depth", "its last cycle's balance for each Ru atom, to two figures, without traces but with side reactions, which an endless supply of gas can make huge": "2.2 [RuF5]2(g) + 3.9 RuF5(g) + 6.3 SiH3Cl(g) → 0.12 Ru4Si3(s) + 0.46 RuSi(s) + 7.4 RuF4(g) + 0.73 SiCl2F2(g) + 0.7 SiClF3(g) + 2 SiF4(g) + 0.29 SiHCl3(g) + 0.16 SiHF3(g) + 1.4 SiCl2(g) + 0.22 SiF2(g) + 9 H2(g) + 0.42 HCl(g)", "doubt": "For its gases to leave at 325 °C, the model's crowding has to weaken their binding: RuF4's by at least 1.3 eV. On a real face they may stay, or react in another way.", "route": "One closed route along that cycle's net flows, for one unit of Ru4Si3. Others run beside it, so its net reaction needn't be the balance.", "net": {"reaction": "2 [RuF5]2(g) + 16 SiH3Cl(g) → Ru4Si3(s) + 5 SiF4(g) + 8 SiCl2(g) + 24 H2(g)", "electronic energy, and free energy at 200, 300 and 400 °C with each gas at 1 bar, in eV": {"rev-vdW-DF2": [-33.28, -44.96, -47.14, -49.34], "r²SCAN+rVV10": [-30.67, -42.35, -44.53, -46.73], "optB88-vdW": [-31.92, -43.61, -45.79, -47.99], "RPBE": [-30.67, -42.35, -44.53, -46.73]}, "by_other_methods": {"about": "Enthalpy at 298 K, partly from measurement. The gases and the solid's free atoms are in each method, in Gaussians, with rev-vdW-DF2's vibrations. It has no spin–orbit coupling, whose lowering of a heavy atom would put deposition further downhill. No rate or simulation uses it. Against the tabulated enthalpies of 12 reductions of gaseous halides and oxides by H₂, the mean absolute error was 0.46 eV (20% of the mean size) in ωB97M-V, 0.55 (23%) in ωB97M(2) and 0.35 (15%) in CCSD(T). So ωB97M-V missed our pass mark (0.5 eV and 15%). On the 26 reactions by which the slabs' methods were checked, the mean absolute error was 0.72 eV (21% of the mean size) in ωB97M-V, 0.85 (25%) in ωB97M(2) and 0.32 (9.4%) in CCSD(T). On the 3 that burn ligands, the mean absolute error was 1.68 eV (2.7% of the mean size) in ωB97M-V, 1.68 (2.7%) in ωB97M(2) and 0.32 (2.1%) in CCSD(T) (on the 1 that gave a value). No scored case had Rh or Ir.", "enthalpy_at_25_°C_eV": {"ωB97M-V": -39.17, "ωB97M(2)": -37.15}}}, "doses": [{"dose": "RuF5", "sum": "5/3 Ru4Si3(s) + 2 [RuF5]2(g) → 32/3 Ru(s) + 5 SiF4(g)", "steps": [{"step": "[RuF5]2(g) → 2 RuF5*", "times": "2", "rev-vdW-DF2": [-6.46, 0.0, 3.6, 3.3, 1.7], "r²SCAN+rVV10": [-6.91, 0.0, 3.6, 3.6, 3.3], "optB88-vdW": [-7.44, 0.0, 3.6, 3.4, 2.2], "RPBE": [-5.09, 0.0, 0.9, -1.3, -2.8]}, {"step": "RuF5* → RuF4* + F*", "times": "4", "rev-vdW-DF2": [-0.75, 0.56, 4.6, 5.6, 6.4], "r²SCAN+rVV10": [-0.25, 0.78, 2.2, 3.6, 4.7], "optB88-vdW": [-0.79, 0.89, 1.0, 2.7, 3.8], "RPBE": [-0.36, 0.99, -0.1, 1.8], "bonds_at_the_saddle": "Ru–F 2.70 Å", "log10_prefactor": 10.5}, {"step": "RuF4* → RuF3* + F*", "times": "4", "rev-vdW-DF2": [-0.65, 0.68, 6.3, 7.6, 8.5], "r²SCAN+rVV10": [-0.85, 0.4, 9.3, 10.0, 10.6], "optB88-vdW": [-0.42, 0.92, 3.8, 5.5, 6.7], "RPBE": [-0.82, 0.66, 6.6, 7.8, 8.7], "bonds_at_the_saddle": "Ru–F 2.73 Å", "log10_prefactor": 13.6}, {"step": "RuF3* → RuF2* + F*", "times": "4", "rev-vdW-DF2": [-0.41, 0.28, 10.5, 11.0, 11.3], "r²SCAN+rVV10": [-0.35, 0.47, 8.5, 9.3, 9.9], "optB88-vdW": [-0.52, 0.22, 11.1, 11.5, 11.8], "RPBE": [-0.44, 0.18, 11.6, 11.9, 12.1], "bonds_at_the_saddle": "Ru–F 2.77 Å", "log10_prefactor": 13.4}, {"step": "RuF2* → RuF* + F*", "times": "4", "rev-vdW-DF2": [-0.79, 0.35, 9.6, 10.3, 10.7], "r²SCAN+rVV10": [-0.63, 0.55, 7.5, 8.6, 9.3], "optB88-vdW": [-0.89, 0.36, 9.5, 10.2, 10.7], "RPBE": [-1.04, 0.21, 11.2, 11.5, 11.8], "bonds_at_the_saddle": "Ru–F 3.04 Å", "log10_prefactor": 13.4}, {"step": "RuF* → Ru* + F*", "times": "4", "rev-vdW-DF2": [0.17, 0.77, 4.2, 5.6, 6.6], "r²SCAN+rVV10": [0.04, 0.81, 3.7, 5.2, 6.3], "optB88-vdW": [0.02, 0.7, 4.9, 6.2, 7.1], "RPBE": [0.15, 0.85, 3.3, 4.9, 6.0], "bonds_at_the_saddle": "Ru–F 2.03 Å", "log10_prefactor": 12.4}, {"step": "Ru* → Ru(s)", "times": "4", "reaction_energy_eV": {"rev-vdW-DF2": -1.86, "r²SCAN+rVV10": -1.65, "optB88-vdW": -1.77, "RPBE": -1.63}}, {"step": "1/3 Ru4Si3(s) → 4/3 Ru(s) + Si*", "times": "5", "reaction_energy_eV": {"rev-vdW-DF2": 1.29, "r²SCAN+rVV10": 1.57, "optB88-vdW": 1.21, "RPBE": 1.47}}, {"step": "Si* + F* → SiF*", "times": "5", "rev-vdW-DF2": [-0.93, 0.11, 11.2, 11.4, 11.6], "r²SCAN+rVV10": [-1.11, 0.18, 10.4, 10.8, 11.0], "optB88-vdW": [-0.78, 0.16, 10.7, 11.0, 11.2], "RPBE": [-0.97, 0.18, 10.5, 10.8, 11.0], "bonds_at_the_saddle": "F–Si 2.13 Å", "log10_prefactor": 12.4}, {"step": "SiF* + F* → SiF2*", "times": "5", "note": "Its lowest proposed path only rose, with no saddle, so the barrier is a lower bound for that path.", "rev-vdW-DF2": [-0.8, 0.05, 11.6, 11.7, 11.8], "r²SCAN+rVV10": [-0.88, 0.06, 11.6, 11.7, 11.8], "optB88-vdW": [-0.72, 0.07, 11.4, 11.6, 11.7], "RPBE": [-0.76, 0.12, 10.9, 11.1, 11.3], "log10_prefactor": 12.2}, {"step": "SiF2* + F* → SiF3*", "times": "5", "rev-vdW-DF2": [-0.6, 0.28, 9.6, 10.2, 10.5], "r²SCAN+rVV10": [-0.76, 0.3, 9.5, 10.1, 10.5], "optB88-vdW": [-0.55, 0.26, 9.9, 10.4, 10.7], "RPBE": [-0.62, 0.28, 9.6, 10.2, 10.5], "bonds_at_the_saddle": "Si–F 3.03 Å", "log10_prefactor": 12.7}, {"step": "SiF3* + F* → SiF4*", "times": "5", "note": "Its top is the highest of several saddles.", "rev-vdW-DF2": [0.3, 1.17, -0.1, 2.0, 3.6], "r²SCAN+rVV10": [0.22, 1.16, 0.0, 2.2, 3.7], "optB88-vdW": [0.38, 1.27, -1.2, 1.1, 2.8], "RPBE": [0.06, 1.37, -2.2, 0.3, 2.1], "bonds_at_the_saddle": "Si–F 2.13 Å", "log10_prefactor": 12.3}, {"step": "SiF4* → SiF4(g)", "times": "5", "rev-vdW-DF2": [0.2, 0.2, 13.0, 13.1, 13.1], "r²SCAN+rVV10": [0.27, 0.27, 12.4, 12.7, 12.9], "optB88-vdW": [0.28, 0.28, 12.3, 12.7, 12.9], "RPBE": [-0.1, 0.0, 13.0, 13.1, 13.1], "log10_prefactor": 14.9}]}, {"dose": "SiH3Cl", "sum": "32/3 Ru(s) + 16 SiH3Cl(g) → 8/3 Ru4Si3(s) + 8 SiCl2(g) + 24 H2(g)", "steps": [{"step": "SiH3Cl(g) → SiH3Cl*", "times": "16", "rev-vdW-DF2": [-1.68, 0.0, 5.0, 5.0, 4.9], "r²SCAN+rVV10": [-1.9, 0.0, 5.0, 5.0, 4.9], "optB88-vdW": [-1.5, 0.0, 5.0, 5.0, 4.9], "RPBE": [-0.93, 0.0, 5.0, 5.0, 4.9]}, {"step": "SiH3Cl* → SiH2Cl* + H*, with no saddle by assumption", "times": "16", "note": "Many starts of SiH3Cl* fell apart as they relaxed on the learned potential PET-MAD, so the simulation lets it split and rejoin with no saddle, beside any path that has one. DFT didn't test that.", "reaction_energy_eV": {"rev-vdW-DF2": -0.01, "r²SCAN+rVV10": 0.03, "optB88-vdW": -0.04, "RPBE": 0.01}}, {"step": "SiH2Cl* → SiHCl* + H*", "times": "16", "rev-vdW-DF2": [0.22, 0.52, 8.7, 9.6, 10.2], "r²SCAN+rVV10": [0.29, 0.63, 7.5, 8.6, 9.4], "optB88-vdW": [0.22, 0.55, 8.4, 9.3, 10.0], "RPBE": [0.25, 0.58, 8.0, 9.1, 9.8], "bonds_at_the_saddle": "Si–H 3.51 Å", "log10_prefactor": 14.2}, {"step": "SiHCl* → SiCl* + H*", "times": "16", "rev-vdW-DF2": [0.0, 10.5, 11.0, 11.3], "r²SCAN+rVV10": [-0.04, 10.4, 10.9, 11.3], "optB88-vdW": [0.09, 0.44, 9.3, 10.0, 10.5], "RPBE": [0.02, 0.37, 10.0, 10.6, 11.0], "bonds_at_the_saddle": "Si–H 3.38 Å", "log10_prefactor": 13.9}, {"step": "SiCl* → Cl* + Si*", "times": "8", "rev-vdW-DF2": [0.71, 0.82, 3.9, 5.4, 6.5], "r²SCAN+rVV10": [0.86, 0.99, 2.1, 4.0, 5.2], "optB88-vdW": [0.72, 0.79, 4.2, 5.7, 6.7], "RPBE": [1.0, 1.05, 1.4, 3.4, 4.7], "bonds_at_the_saddle": "Si–Cl 2.49 Å", "log10_prefactor": 12.6}, {"step": "SiCl* + Cl* → SiCl2*", "times": "8", "rev-vdW-DF2": [-0.42, 0.13, 10.8, 11.0, 11.2], "r²SCAN+rVV10": [-0.42, 0.17, 10.4, 10.7, 10.9], "optB88-vdW": [-0.49, 0.09, 11.2, 11.4, 11.5], "RPBE": [-0.52, 0.13, 10.8, 11.0, 11.2], "bonds_at_the_saddle": "Si–Cl 2.58 Å", "log10_prefactor": 12.2}, {"step": "SiCl2* → SiCl2(g)", "times": "8", "rev-vdW-DF2": [2.54, 2.54, -9.3, -4.8, -1.6], "r²SCAN+rVV10": [2.88, 2.88, -12.9, -7.7, -4.1], "optB88-vdW": [2.48, 2.48, -8.6, -4.2, -1.1], "RPBE": [1.82, 1.82, -1.5, 1.6, 3.8], "log10_prefactor": 17.6}, {"step": "4/3 Ru(s) + Si* → 1/3 Ru4Si3(s)", "times": "8", "reaction_energy_eV": {"rev-vdW-DF2": -1.29, "r²SCAN+rVV10": -1.57, "optB88-vdW": -1.21, "RPBE": -1.47}}, {"step": "2 H* → H2*", "times": "24", "rev-vdW-DF2": [0.1, 0.2, 10.9, 11.2, 11.5], "r²SCAN+rVV10": [0.07, 0.17, 11.2, 11.5, 11.7], "optB88-vdW": [0.12, 0.24, 10.4, 10.8, 11.2], "RPBE": [0.05, 0.16, 11.3, 11.6, 11.8], "bonds_at_the_saddle": "H–H 1.32 Å", "log10_prefactor": 12.9}, {"step": "H2* → H2(g)", "times": "24", "rev-vdW-DF2": [0.35, 0.35, 11.5, 12.1, 12.4], "r²SCAN+rVV10": [0.48, 0.48, 10.1, 10.9, 11.4], "optB88-vdW": [0.26, 0.26, 12.5, 12.8, 13.1], "RPBE": [0.13, 0.13, 13.0, 13.1, 13.1], "log10_prefactor": 15.1}]}]}, "competing_reactions": {"fastest_steps_of_each_reactant_and_ligand": {"RuF5*": [{"step": "RuF5* → RuF4* + F*", "values": "as above"}, {"step": "RuF5* + Si* → RuF4* + SiF*", "rev-vdW-DF2": [-1.68, 0.61, 3.2, 4.3, 5.1], "r²SCAN+rVV10": [-1.36, 0.8, 1.0, 2.6, 3.6], "optB88-vdW": [-1.57, 0.88, 0.2, 1.9, 3.0], "RPBE": [-1.33, 1.11, -2.2, -0.1, 1.3], "bonds_at_the_saddle": "Ru–F 2.05 Å, F–Si 2.70 Å", "log10_prefactor": 9.6}, {"step": "RuF5* + SiH3* → RuF4* + SiH3F*", "note": "In DFT further bonds parted beyond its top.", "rev-vdW-DF2": [-1.38, 0.89, 0.5, 2.1, 3.2], "r²SCAN+rVV10": [-1.03, 1.19, -2.8, -0.6, 0.9], "optB88-vdW": [-1.22, 1.2, -2.9, -0.7, 0.9], "RPBE": [-0.92, 1.5, -6.1, -3.3, -1.4], "bonds_at_the_saddle": "Ru–F 1.98 Å, F–Si 2.82 Å", "log10_prefactor": 9.9}, {"step": "RuF5* → RuF5(g)", "rev-vdW-DF2": [4.15, 4.15, -27.5, -19.9, -14.7], "r²SCAN+rVV10": [4.54, 4.54, -31.6, -23.4, -17.6], "optB88-vdW": [4.68, 4.68, -33.1, -24.5, -18.6], "RPBE": [3.16, 3.16, -17.0, -11.2, -7.3], "log10_prefactor": 16.6}], "SiH3Cl*": [{"step": "SiH3Cl* → SiH2Cl* + H*, with no saddle by assumption", "values": "as above"}, {"step": "SiH3Cl* → SiH2Cl* + H*", "rev-vdW-DF2": [-0.01, 10.4, 10.9, 11.3], "r²SCAN+rVV10": [0.03, 0.42, 9.4, 10.1, 10.7], "optB88-vdW": [-0.04, 10.4, 10.9, 11.3], "RPBE": [0.01, 0.38, 9.9, 10.5, 11.0], "bonds_at_the_saddle": "Si–H 3.26 Å", "log10_prefactor": 13.9}, {"step": "SiH3Cl* → SiH3* + Cl*", "rev-vdW-DF2": [0.34, 0.8, 4.7, 6.1, 7.1], "r²SCAN+rVV10": [0.43, 0.87, 3.9, 5.5, 6.6], "optB88-vdW": [0.29, 0.83, 4.3, 5.8, 6.9], "RPBE": [0.48, 1.01, 2.4, 4.2, 5.5], "bonds_at_the_saddle": "Si–Cl 2.86 Å", "log10_prefactor": 13.1}, {"step": "SiH3Cl* → SiH3Cl(g)", "rev-vdW-DF2": [1.68, 1.68, -1.1, 1.9, 4.0], "r²SCAN+rVV10": [1.9, 1.9, -3.4, 0.0, 2.4], "optB88-vdW": [1.5, 1.5, 0.9, 3.6, 5.4], "RPBE": [0.93, 0.93, 6.9, 8.5, 9.7], "log10_prefactor": 16.7}]}, "the_precursor_alone": {"gases_given_off_less_taken_up_per_nm2": {"RuF5(g)": -11, "SiF4(g)": 7.5, "RuF4(g)": 2.0, "[RuF5]2(g)": -0.13}, "left_on_each_nm2": {"F*": 17}, "doubt": "On a real face they may stay, or react in another way.", "one_of_its_routes": "RuF5(g) → RuF4(g) + F*", "steps": [{"step": "RuF5(g) → RuF5*", "rev-vdW-DF2": [-4.15, 0.0, 1.9, 3.3, 3.7], "r²SCAN+rVV10": [-4.54, 0.0, 0.1, 2.0, 3.2], "optB88-vdW": [-4.68, 0.0, 1.5, 3.7], "RPBE": [-3.16, 0.0, 3.8, 3.7, 3.7]}, {"step": "RuF5* → RuF4* + F*", "values": "as above"}, {"step": "RuF4* → RuF4(g)", "rev-vdW-DF2": [3.77, 3.77, -20.2, -13.4, -8.6], "r²SCAN+rVV10": [3.48, 3.48, -17.1, -10.8, -6.4], "optB88-vdW": [4.17, 4.17, -24.4, -16.8, -11.6], "RPBE": [2.31, 2.31, -4.6, -0.5, 2.4], "log10_prefactor": 19.8}]}, "by_thermodynamics": {"RuF5": {"reaction": "5/2 RuSi(s) + [RuF5]2(g) → 9/2 Ru(s) + 5/2 SiF4(g)", "electronic energy, and free energy at 200, 300 and 400 °C with each gas at 1 bar, in eV": {"rev-vdW-DF2": [-16.35, -17.28, -17.48, -17.66], "r²SCAN+rVV10": [-16.0, -16.94, -17.13, -17.31], "optB88-vdW": [-16.63, -17.57, -17.76, -17.94], "RPBE": [-15.63, -16.57, -16.76, -16.94]}}, "SiH3Cl": {"reaction": "3/2 RuSi(s) + SiH3Cl(g) → 3/4 Ru2Si3(s) + 1/4 SiCl4(g) + 3/2 H2(g)", "electronic energy, and free energy at 200, 300 and 400 °C with each gas at 1 bar, in eV": {"rev-vdW-DF2": [-0.65, -0.96, -1.01, -1.07], "r²SCAN+rVV10": [-0.55, -0.85, -0.91, -0.97], "optB88-vdW": [-0.64, -0.95, -1.0, -1.06], "RPBE": [-0.43, -0.73, -0.79, -0.85]}}}}, "simulated_growth": {"about": "Simulated every 25 °C. Growth is the metal's atoms a nm² in the last cycle, and counts from 0.15. That deposit may then still be changing, by tenfold or more. What one reactant deposits otherwise is named at about that share, and etching is a net loss of the metal. Such rates assume an endless supply of gas. Self-limited growth needn't be saturated, since the cycle may clear the residues that stop a reactant by itself. A window is where growth is self-limited, the metal's share of the deposit is within 9 at.% of the film's, the precursor doesn't go on depositing with its residues, and no foreign solid is named. One is named only if it's favoured at the end of every dose (in unlimited growth, of the precursor's), among the elements and the incomplete set of compounds, nearly all binary, that were calculated. The face also has to hold over one atom a nm² of each of its foreign elements, even if only in whole ligands, so a solid may be favoured within a window too. Of several, the one that gains most for each of its atoms is named, though another may be more stable. Where the cycles swing, and no solid passes that test in all of them, one that passes it in over half of them is named. All four functionals put every checked deposition from a halide, a carbonyl or RuO4 too far uphill, by about half of its enthalpy's mean size, so a lack of growth, or etching, may be false even where they agree.", "doubt": "That rate is an upper bound, and the pressure can be several powers of ten off, so any etching, onset or end of growth there is unsure. In rev-vdW-DF2 at 325 °C more of the metal goes into Ru4Si3 than into RuSi. It counts as the film because the whole deposit is within 9 at.% of its composition. Near or below the simulated amounts of F* and SiCl*, DFT's layers rebuild the face or react, so their saturation is unsure, and a real face may go on reacting.", "rev-vdW-DF2": {"outcomes": {"50 to 300 °C": "self-limited growth, off the film's composition", "325 °C": "self-limited growth; a dose converts or removes nearly all of the main solid within reach, so the amounts may depend on that assumed depth", "350 to 650 °C": "self-limited growth, off the film's composition; a dose converts or removes nearly all of the main solid within reach, so the amounts may depend on that assumed depth"}, "°C": [100, 150, 250, 350], "Ru in a cycle": [9.3, 9.9, 9.6, 8.3, 7.5, 9.1, 20], "Si in a cycle": [0, 0, 0, 0, 0.18, 14, 30], "Ru from the precursor alone": [0, 0, 0, 0, 0, 0, 0]}, "r²SCAN+rVV10": {"outcomes": {"50 to 375 °C": "self-limited growth, off the film's composition", "400 to 425 °C": "self-limited growth; a dose converts or removes nearly all of the main solid within reach, so the amounts may depend on that assumed depth", "450 to 650 °C": "self-limited growth, off the film's composition; a dose converts or removes nearly all of the main solid within reach, so the amounts may depend on that assumed depth"}, "°C": [100, 150, 250, 350], "Ru in a cycle": [9.4, 9.2, 8.7, 8.2, 7.3, 4.3, 2.1], "Si in a cycle": [0, 0, 0, 0, 0, 0, 1.7], "Ru from the precursor alone": [0, 0, 0.011, 0, 0, 0, 0]}, "optB88-vdW": {"outcomes": {"50 °C": "no growth of RuSi", "75 °C": "self-limited growth, off the film's composition", "125 °C": "self-limited growth; a dose converts or removes nearly all of the main solid within reach, so the amounts may depend on that assumed depth", "150 to 225 °C": "self-limited growth, off the film's composition", "250 °C": "no growth of RuSi", "275 to 300 °C": "no growth of RuSi; a dose converts or removes nearly all of the main solid within reach, so the amounts may depend on that assumed depth", "325 to 650 °C": "self-limited growth, off the film's composition; a dose converts or removes nearly all of the main solid within reach, so the amounts may depend on that assumed depth"}, "°C": [100, 150, 250, 350], "Ru in a cycle": [1.9, 6.2, 7.9, 0.059, 0.086, 0.29, 1.3], "Si in a cycle": [2.5, 0, 0, 0.13, 0.44, 1.9], "Ru from the precursor alone": [0.027, 0, 0, 0, 0, 0, 0], "at_50_°C_where_the_cycles_give_no_growth": {"left_on_each_nm2": {"SiCl*": 9.2, "RuF5*": 4.1, "SiClF*": 0.076}, "most_limiting_step": "RuF5* → RuF4* + F*, in the dose and purge of SiH3Cl. Its barrier on the bare face is 0.89 eV. Made ten times faster both ways, it raises the growth a few cycles later from 0.032 to 0.3, the most of 19 tried that pile up no residue."}}, "RPBE": {"outcomes": {"50 to 100 °C": "no growth of RuSi", "125 °C": "self-limited growth, off the film's composition", "150 to 175 °C": "self-limited growth; a dose converts or removes nearly all of the main solid within reach, so the amounts may depend on that assumed depth", "200 to 225 °C": "self-limited growth, off the film's composition", "250 °C": "self-limited growth, off the film's composition; a dose converts or removes nearly all of the main solid within reach, so the amounts may depend on that assumed depth", "275 to 400 °C": "no growth of RuSi; a dose converts or removes nearly all of the main solid within reach, so the amounts may depend on that assumed depth", "425 to 650 °C": "self-limited growth, off the film's composition; a dose converts or removes nearly all of the main solid within reach, so the amounts may depend on that assumed depth"}, "°C": [100, 150, 250, 350], "Ru in a cycle": [0, 1.9, 0.58, 0, 0.021, 0.09], "Si in a cycle": [0, 2.3, 4.7, 0.87, 0.0062, 0.032, 0.14], "Ru from the precursor alone": [0, 0, 0, 0, 0, 0, 0], "still_changing_in_the_last_cycle": "100 °C", "where_the_layer_swings_from_cycle_to_cycle_so_that_the_last_ones'_mean_is_given": "125 °C", "at_100_°C_where_the_cycles_give_no_growth": {"left_on_each_nm2": {"SiCl*": 4.8, "RuF5*": 3.3, "SiClF*": 0.99, "Si*": 0.88}, "most_limiting_step": "RuF5* → RuF4* + F*, in the dose and purge of SiH3Cl. Its barrier on the bare face is 0.99 eV. Made ten times faster both ways, it raises the growth a few cycles later from 8.9e-06 to 0.44, the most of 28 tried that pile up no residue."}}, "rev-vdW-DF2, if every adsorbate crowds every other": {"50 °C": "self-limited growth, off the film's composition", "75 °C": "self-limited growth; a dose converts or removes nearly all of the main solid within reach, so the amounts may depend on that assumed depth", "100 to 375 °C": "no growth of RuSi", "400 to 600 °C": "self-limited growth, off the film's composition; a dose converts or removes nearly all of the main solid within reach, so the amounts may depend on that assumed depth", "625 to 650 °C": "no growth of RuSi"}, "rev-vdW-DF2, if a metal atom can join or leave the film with one halogen, as at a kink": {"50 to 300 °C": "self-limited growth, off the film's composition", "325 °C": "self-limited growth; a dose converts or removes nearly all of the main solid within reach, so the amounts may depend on that assumed depth", "350 to 650 °C": "self-limited growth, off the film's composition; a dose converts or removes nearly all of the main solid within reach, so the amounts may depend on that assumed depth"}}, "one_simulated_cycle": {"about": "Cycle 100 of rev-vdW-DF2's simulation at 325 °C, on each nm². Only the largest amounts are given.", "doses": [{"dose": "RuF5", "gases_given_off_less_taken_up": {"RuF4(g)": 28, "RuF5(g)": -15, "[RuF5]2(g)": -8.5, "SiF4(g)": 7.4, "SiClF3(g)": 0.15, "SiCl2F2(g)": 0.078, "SiCl3F(g)": 0.024}, "left_after_its_purge": {"F*": 17, "Cl*": 6.8}, "change_in_solids": {"Ru(s)": 12, "RuSi(s)": -3.8, "Ru4Si3(s)": -0.95, "Ru5Si3(s)": -0.043, "Ru2Si(s)": -0.022}}, {"dose": "SiH3Cl", "gases_given_off_less_taken_up": {"H2(g)": 34, "SiH3Cl(g)": -24, "SiCl2(g)": 5.1, "SiCl2F2(g)": 2.7, "SiClF3(g)": 2.5, "HCl(g)": 1.6, "SiHCl3(g)": 1.1}, "left_after_its_purge": {"Cl*": 4.6, "SiCl3*": 0.86}, "change_in_solids": {"Ru(s)": -12, "RuSi(s)": 5.5, "Ru4Si3(s)": 1.4, "Ru5Si3(s)": 0.063, "Ru2Si(s)": 0.033}}]}, "simulated_window_up_to_400_°C": {"rev-vdW-DF2": "325 °C", "r²SCAN+rVV10": "400 °C", "optB88-vdW": "100 to 125 °C", "RPBE": "150 to 175 °C", "agreement": "All have one, but no temperature is in all of them.", "rev-vdW-DF2, if every adsorbate crowds every other": "75 °C", "rev-vdW-DF2, if the steps whose tops weren't found have no barrier": "325 °C", "rev-vdW-DF2, if a metal atom can join or leave the film with one halogen, as at a kink": "325 °C", "self-limited growth, without the window's other conditions": {"rev-vdW-DF2": "50 to 400 °C", "r²SCAN+rVV10": "50 to 400 °C", "RPBE": "125 to 250 °C"}}}